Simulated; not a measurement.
{"formula": "BaSr3", "space_group": "P4/mmm", "property": "Bader charges", "method": {"name": "r²SCAN, with Bader's analysis of the density", "program": "our DFT code", "known_error": "In our tests on over 100 crystals, our DFT code's and VASP's mean charges of an element differed by 0.01 e in the median, and by about 0.3 e at most, in perchlorates, where our DFT code's match a calculation with all the electrons."}, "notes": ["Sites are numbered by element in the order of the structure's list, and are given only where an element's atoms differ by 0.05 e or more.", "A Bader charge is not an oxidation state: in a salt it's usually smaller, and in an alloy it also counts how the atoms share the space.", "Our own script averages the atoms' charges, and gives any maximum of the density on a bond between two like atoms of a non-metal or metalloid to those atoms.", "Electrons between the atoms, as in an electride, count as an atom's unless the density has a maximum there."], "structure": {"cell": {"a": 6.868, "c": 4.9}, "sites": [["Ba", "1a", 0, 0, 0], ["Sr", "1c", 0.5, 0.5, 0], ["Sr", "2e", 0, 0.5, 0.5]], "relaxed_in": "r²SCAN", "starting_structure": "a calculated one from the Alexandria database"}, "values": {"mean_charges_e": {"Ba": 0.28, "Sr": -0.09}, "charges_of_unlike_sites_e": {"Sr1": 0.16, "Sr2": -0.22}, "mean_basin_volumes_Å3": {"Ba": 54.2, "Sr": 59.0}}, "ground_state": {"method": "r²SCAN", "program": "our DFT code", "energy_above_hull_meV_per_atom": 22, "magnetic_order": "none"}, "run_times": {"this_property": ["Our DFT code, r²SCAN single point with Bader charges (4 atoms, 882 k-points): 11 s on 4 vCPUs (Intel Xeon)."]}}